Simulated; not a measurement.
{"formula": "Hf2Ru3In", "space_group": "P4/mmm", "property": "optical response and colour of a metal", "method": {"name": "r²SCAN", "program": "dft", "known_error": "In our tests on 21 metals, its reflectance near 633 nm missed the measured one by 4 percentage points in the median, but by 19 to 28 in copper, TiN and AuAl₂, and in an earlier test by 38 in VN."}, "notes": ["The spectrum is that of independent particles, without local fields or spin–orbit coupling. The free electrons' damping isn't calculated, but taken as 0.1 eV. The transitions between bands are smeared by 0.1 eV, and their lifetimes, which would smooth peaks and dips, are left out.", "A reflectance is a flat surface's at normal incidence, and the colour is that of its mirror reflection in daylight. They and ε are means over polarisations. The film is free-standing and has that mean ε, and the sunlight is AM1.5G. The sphere is far smaller than the wavelength, and a value for a range is a mean over photon energy.", "The lowest plasmon is taken as the first energy at which ε₁ rises through zero with an ε₂ under 2, or under 5 if that zero is sharp. The strongest peak of energy loss can lie far higher. Over 8 eV ε₁ often grazes zero, so the plasmon can be many eV wide, and another zero could have counted. Its energy hasn't been tested against measurement."], "values": {"unscreened_plasma_energy_of_free_electrons_eV": 4.61, "polarisation_of_plasmon_and_onset": "none, as they are those of the mean ε", "lowest_plasmon_eV": 12.88, "interband_onset_eV": null, "reflectance_percent": {"450 nm": 48, "550 nm": 48, "633 nm": 46, "650 nm": 46}, "permittivity_at_633_nm": {"ε1": 12, "ε2": 17}, "interband_ε2": {"0.5 eV": 20, "0.75 eV": 7.3, "1 eV": 6.6, "1.25 eV": 12, "1.5 eV": 16, "2 eV": 16, "3 eV": 18, "5 eV": 11}, "colour_CIELAB": {"L*": 74, "a*": -2, "b*": -1, "C*": 2}, "sunlight_absorbed_by_an_opaque_piece_percent": 51, "daylight_through_a_10_nm_film_percent": 23, "width_of_hyperbolic_range_eV": 0.0, "absorption_of_a_small_sphere_in_water_um2_per_um3": {"400 to 700 nm": 9.1, "700 to 1350 nm": 5.8}, "mean_interband_ε2_from_800_to_2500_nm": 11}, "structure": {"cell": {"a": 3.231, "c": 9.595}, "sites": [["Hf", "2g", 0, 0, 0.1701], ["Ru", "1c", 0.5, 0.5, 0], ["Ru", "2h", 0.5, 0.5, 0.329], ["In", "1b", 0, 0, 0.5]], "relaxed_in": "r²SCAN", "starting_structure": "a calculated one from the Alexandria database"}, "ground_state": {"method": "r²SCAN", "program": "dft", "energy_above_hull_meV_per_atom": 16, "magnetic_order": "none"}, "notes_on_the_results": {"notes": ["The mean ε₁ first rises through zero at 0.98 eV, but with an ε₂ of 8.7 that is too damped to count as a plasmon. The lowest zero that is sharp, or has little loss, is the plasmon at 12.88 eV.", "Up to 8 eV, the mean ε₂ of the transitions between bands has local peaks of 21 at 3.2 eV and 14 at 5.5 eV. It is already over 1 at 0.3 eV, the lowest energy that is looked at, so no onset is given. A clear window, in which it stays under 1 just above the plasmon, is looked for only where the plasmon lies under 5 eV.", "At 633 nm, depending on the polarisation, it reflects 45% across c and 48% along c, a contrast of 4 points by the unrounded values.", "Between 0.5 and 5 eV, a small sphere of it in water absorbs with its most prominent peak at 0.95 eV, where its cross-section for each volume is 12 μm² per μm³ and ε is −2.5 + 7.9i for the polarisation that absorbs most. By 5 eV that cross-section has risen further, to 46. The sphere's plasmon needs ε₁ near −3.5 and a small ε₂.", "From 4.16 eV to 4.38 eV, ε₁ is negative for one polarisation and positive for another, and that is the widest of several such stretches. But to count as hyperbolic it has to be larger in size than ε₂ in both, and no such range is 0.05 eV wide. Within that stretch it comes nearest at 4.33 eV, where ε is −1.4 + 15i across c and 1.8 + 21i along c."]}, "run_times": {"this_property": ["r²SCAN single point with independent-particle optics (6 atoms, 588 k-points, 147-point k-mesh for the optics, 113 bands, k·p interpolation between the k-points): 59 s on 4 vCPUs (AMD EPYC)."]}}